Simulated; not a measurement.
{"material": "amorphous SiO₂/largely crystalline HfO₂ with an oxide layer of Rb, at 10.9×10¹⁴ cations/cm²", "family": "thinner and thicker dipole layers between amorphous silica and largely crystalline hafnia", "design": {"dopant": "Rb", "codopant": null, "share": 50, "cations": 12}, "added_cations_1e14_per_cm2": {"Rb": 10.88}, "method": "Learned potentials made this structure. NEP89 quenched the two films, and PET-MAD relaxed them, and then, with every mass set to 25 u, melted the middle of the stack at 5000 K, held it at 3200 K for 4.5 ps, cooled it to 1400 K in 9 ps and then to 100 K, and relaxed it. r²SCAN at 500 eV (PAW, Γ point, dipole correction) then relaxed it for up to 12 steps, towards 0.12 eV/Å. Atoms tagged 0 stayed where the potentials put them, and those tagged 2 moved as one body. The undoped stacks' and crystalline oxides' values were calculated beforehand in the DFT code, with the same PAW files. A threshold shift is the vacuum step of a blank, which is the same stack with a layer of HfO₂, less this stack's. The blank's layer has as many cations as this one. What HSE06 adds to the blank is taken from a blank with eight. No cell was tested for whether bonds still join the silica to the hafnia.", "check_against_measurements": "At this dose the method failed its check. With La, Al and Y, mean shifts from the blank were 0.37 V off, where predicting no shift gives 0.29, though the three came out in the measured order. From the stack with no layer, which wasn't the check's zero, they were 0.20 V off. The measured values were interpolated or scaled from other doses, and the other elements and quantities are unchecked at this one. No measured shift was compared for Rb.", "limits": "There is no silicon channel, gate metal or fixed charge, and the layer was put at the interface by hand. The potentials have no explicit long-range electrostatics. PET-MAD's energies favour large dipoles more than r²SCAN's do, so it probably exaggerates differences between layers. The slab's free faces can set its gap. The melt's height is fixed by an assumed volume for each oxide, which the added thickness mostly repeats.", "note": "This is one small glass. Its step scatters from glass to glass by 0.6 to 1.2 V, depending on the layer, so only the mean of many is a prediction. A state's shares are as the DFT code divides it among the atoms, and another division would give other shares.", "zero_of_the_shifts": "The blank only adds HfO₂ to HfO₂, which should shift nothing, yet its vacuum step lies 0.41 ± 0.05 V from that of the stack with no layer, for an unknown cause. So the zero of these shifts is unsure by about that much, and those from the blank were mostly more negative than the measured ones.", "threshold_shift_of_all_cells_V": {"mean": -2.973, "standard_error": 0.124, "cells": 98, "mean_from_the_stack_with_no_layer": -2.576}, "r2SCAN": {"vacuum_step_hafnia_less_silica_eV": 2.804, "slab_gap_eV": 1.15, "highest_filled_state_shares": {"O": 0.95, "Si": 0.0, "Hf": 0.05, "Rb": 0.0}, "lowest_empty_state_shares": {"O": 0.59, "Si": 0.39, "Hf": 0.0, "Rb": 0.01}, "threshold_shift_V": -4.15, "largest_force_left_eV_per_angstrom": 1.004, "dopants": {"Rb": {"effective_coordination_number": 4.64, "oxygen_bond_angstrom": 2.808, "share_of_its_oxygens_on_Si": 0.58, "share_of_its_oxygens_on_Hf": 0.44}}, "Si_O_Si_bridges": 44, "oxygens_on_one_Si": 8, "O_O_bonds": 0}, "HSE06_on_that_structure": {"vacuum_step_hafnia_less_silica_eV": 2.79, "slab_gap_eV": 2.058}, "structure_from_the_learned_potentials": {"cell_angstrom": [10.5, 10.5, 31.0], "elements": "O Si Si Si O O O Si O O O O O O O Si O O Si Si O O Si O O Si O O Si O Si O Si O Si O O O Si O O O O O Si Si O O O Si O O O O Si O O Si O O O O O Si O Si O Si Si Si O O O O Hf O O O Hf Hf O Hf O Hf Hf O O Hf O O O O Hf O O O O Hf Hf O O O Hf O O Hf O O O O Hf O Hf Hf O O Hf Hf Hf O O O O O O O O O Hf O O Hf Hf Hf Hf O O O O Hf O O O O Rb O Rb Rb Rb Rb O O Rb Rb Rb Rb Rb Rb O O Rb O", "tags": "000101011001010100111011011100010111100000010000100101010111101011000101121212111112222212121112122222221121222112121211212212111121221211222111111111111111111111", "positions_angstrom": [[7.743, 0.365, 5.637], [9.655, 6.299, 8.256], [7.18, 1.645, 6.512], [9.668, 7.493, 11.094], [1.966, 5.513, 5.839], [4.78, 6.621, 12.26], [10.245, 7.582, 7.47], [1.911, 9.005, 10.342], [0.065, 2.194, 11.045], [6.762, 8.245, 5.442], [7.498, 1.3, 8.09], [6.389, 3.222, 13.235], [8.402, 5.485, 7.605], [0.622, 8.057, 10.632], [0.429, 5.288, 8.177], [7.555, 8.362, 16.064], [3.124, 0.401, 6.863], [3.268, 7.054, 7.601], [8.789, 6.719, 14.034], [2.942, 4.188, 11.231], [8.696, 8.758, 11.431], [9.973, 4.476, 5.885], [5.398, 5.649, 11.113], [6.931, 5.241, 11.444], [5.882, 6.712, 7.43], [3.156, 7.056, 12.219], [9.632, 0.116, 9.862], [8.826, 3.583, 12.25], [1.796, 0.036, 7.733], [5.55, 1.588, 6.312], [4.544, 6.226, 8.188], [1.552, 10.49, 10.969], [3.195, 3.532, 8.28], [9.2, 6.622, 9.779], [9.627, 2.158, 12.439], [7.209, 6.96, 16.751], [10.275, 1.932, 13.829], [1.057, 1.199, 8.628], [6.973, 10.341, 8.639], [4.412, 6.795, 5.303], [4.245, 4.676, 7.805], [9.366, 8.758, 5.451], [4.045, 2.17, 8.388], [2.623, 3.151, 12.349], [7.913, 9.271, 6.031], [8.308, 4.665, 6.208], [7.144, 5.593, 5.404], [2.264, 9.379, 8.779], [2.432, 5.729, 11.557], [2.872, 6.86, 6.023], [5.365, 10.351, 8.281], [5.017, 6.409, 9.721], [7.734, 9.245, 7.68], [9.987, 6.597, 15.034], [6.051, 6.814, 5.818], [2.5, 3.814, 9.706], [7.751, 3.126, 6.182], [8.52, 10.272, 10.982], [8.836, 9.201, 16.513], [7.834, 5.376, 13.935], [2.68, 7.53, 13.624], [1.903, 3.441, 7.268], [3.146, 8.309, 11.097], [0.908, 4.65, 6.745], [9.538, 6.705, 12.482], [7.425, 4.304, 12.784], [0.64, 10.018, 6.762], [0.274, 8.526, 6.271], [4.538, 0.976, 7.43], [0.521, 0.948, 10.14], [1.712, 7.989, 5.633], [8.519, 0.907, 12.116], [8.85, 4.128, 22.042], [2.209, 5.843, 23.876], [10.131, 2.482, 21.488], [10.182, 2.348, 23.669], [8.753, 10.164, 20.45], [2.21, 9.344, 23.879], [4.605, 2.319, 21.562], [4.848, 5.824, 21.506], [8.753, 5.326, 19.812], [9.887, 5.841, 21.459], [5.83, 9.75, 19.744], [3.675, 9.342, 25.276], [6.34, 0.6, 24.174], [7.455, 2.351, 23.877], [4.927, 5.849, 23.692], [6.34, 7.598, 24.175], [3.193, 2.348, 20.018], [4.97, 0.596, 25.649], [3.451, 0.309, 18.042], [7.786, 4.1, 25.693], [10.134, 9.282, 21.522], [5.953, 2.52, 20.106], [3.594, 4.111, 21.812], [7.452, 9.349, 23.879], [0.942, 7.602, 22.065], [3.675, 2.342, 25.276], [8.932, 2.348, 25.257], [10.224, 7.598, 25.624], [7.784, 0.601, 25.692], [10.181, 5.847, 23.669], [3.674, 5.843, 25.274], [4.927, 9.348, 23.693], [0.892, 5.887, 20.033], [2.587, 0.296, 19.817], [2.527, 7.592, 25.692], [0.701, 2.739, 19.82], [2.527, 4.093, 25.692], [4.971, 7.594, 25.649], [1.095, 0.593, 24.157], [3.489, 8.928, 19.891], [2.21, 7.48, 20.528], [1.095, 4.093, 24.154], [3.617, 0.42, 21.547], [2.527, 0.592, 25.697], [7.405, 4.062, 20.596], [8.932, 5.847, 25.257], [2.148, 4.118, 20.382], [3.359, 5.845, 19.903], [10.226, 4.094, 25.625], [9.024, 7.603, 21.502], [10.223, 0.598, 25.625], [4.971, 4.096, 25.65], [6.078, 7.583, 21.98], [4.928, 2.35, 23.693], [6.139, 0.595, 22.016], [7.078, 1.027, 18.108], [4.883, 9.204, 21.5], [3.604, 7.5, 21.923], [2.21, 2.342, 23.878], [5.384, 0.374, 17.338], [1.095, 7.594, 24.154], [8.931, 9.347, 25.257], [7.118, 0.756, 20.129], [7.454, 5.848, 23.877], [0.918, 4.1, 22.008], [8.522, 2.311, 20.284], [7.785, 7.597, 25.691], [6.34, 4.098, 24.175], [10.18, 9.348, 23.669], [6.085, 4.123, 22.138], [0.576, 0.672, 21.959], [1.008, 9.297, 19.943], [10.03, 6.607, 17.673], [7.065, 10.295, 10.234], [9.909, 0.708, 18.046], [0.817, 4.648, 13.82], [7.804, 1.186, 15.052], [4.109, 3.544, 14.617], [7.805, 8.014, 14.354], [6.151, 9.327, 16.183], [5.268, 8.958, 13.654], [8.352, 3.522, 9.586], [7.518, 7.723, 19.425], [6.733, 4.241, 17.193], [0.607, 9.17, 14.641], [4.647, 7.332, 17.814], [4.596, 4.25, 11.05], [5.251, 1.706, 16.031], [4.8, 1.52, 11.507], [6.026, 5.449, 19.923]]}, "structure_after_r2SCAN": {"cell_angstrom": [10.5, 10.5, 31.0], "elements": "O Si Si Si O O O Si O O O O O O O Si O O Si Si O O Si O O Si O O Si O Si O Si O Si O O O Si O O O O O Si Si O O O Si O O O O Si O O Si O O O O O Si O Si O Si Si Si O O O O Hf O O O Hf Hf O Hf O Hf Hf O O Hf O O O O Hf O O O O Hf Hf O O O Hf O O Hf O O O O Hf O Hf Hf O O Hf Hf Hf O O O O O O O O O Hf O O Hf Hf Hf Hf O O O O Hf O O O O Rb O Rb Rb Rb Rb O O Rb Rb Rb Rb Rb Rb O O Rb O", "tags": "000101011001010100111011011100010111100000010000100101010111101011000101121212111112222212121112122222221121222112121211212212111121221211222111111111111111111111", "positions_angstrom": [[7.743, 0.365, 5.637], [9.655, 6.299, 8.256], [7.18, 1.645, 6.512], [9.708, 7.422, 11.067], [1.966, 5.513, 5.839], [4.872, 6.655, 12.231], [10.245, 7.582, 7.47], [1.913, 8.967, 10.331], [0.029, 2.17, 11.027], [6.762, 8.245, 5.442], [7.498, 1.3, 8.09], [6.261, 3.467, 13.528], [8.402, 5.485, 7.605], [0.618, 8.022, 10.535], [0.429, 5.288, 8.177], [8.237, 8.129, 16.151], [3.124, 0.401, 6.863], [3.268, 7.054, 7.601], [9.156, 6.554, 14.029], [3.044, 4.105, 11.256], [8.696, 8.656, 11.398], [9.973, 4.476, 5.885], [5.452, 5.618, 11.132], [6.978, 5.229, 11.522], [5.882, 6.712, 7.43], [3.252, 7.033, 12.227], [9.653, 0.055, 9.841], [8.627, 3.384, 12.255], [1.796, 0.036, 7.733], [5.55, 1.588, 6.312], [4.544, 6.226, 8.188], [1.534, 10.444, 10.969], [3.195, 3.532, 8.28], [9.184, 6.576, 9.762], [9.627, 2.118, 12.446], [8.202, 6.642, 16.692], [10.338, 1.991, 13.816], [1.057, 1.199, 8.628], [6.973, 10.341, 8.639], [4.412, 6.795, 5.303], [4.245, 4.676, 7.805], [9.366, 8.758, 5.451], [4.045, 2.17, 8.388], [2.71, 3.001, 12.299], [7.913, 9.271, 6.031], [8.308, 4.665, 6.208], [7.144, 5.593, 5.404], [2.264, 9.379, 8.779], [2.559, 5.645, 11.652], [2.872, 6.86, 6.023], [5.365, 10.351, 8.281], [5.061, 6.352, 9.708], [7.734, 9.245, 7.68], [10.442, 6.305, 14.876], [6.051, 6.814, 5.818], [2.539, 3.86, 9.706], [7.751, 3.126, 6.182], [8.56, 10.182, 10.975], [9.493, 9.062, 16.498], [8.093, 5.317, 13.954], [2.809, 7.591, 13.611], [1.903, 3.441, 7.268], [3.139, 8.224, 11.034], [0.908, 4.65, 6.745], [9.732, 6.594, 12.416], [7.407, 4.313, 12.902], [0.64, 10.018, 6.762], [0.274, 8.526, 6.271], [4.538, 0.976, 7.43], [0.518, 0.92, 10.141], [1.712, 7.989, 5.633], [8.64, 0.754, 12.164], [9.737, 4.407, 21.808], [3.112, 6.173, 23.643], [11.011, 2.73, 21.252], [11.085, 2.678, 23.436], [9.559, 10.506, 20.26], [3.113, 9.674, 23.646], [5.586, 2.742, 21.353], [5.759, 6.22, 21.313], [9.719, 5.594, 19.558], [10.806, 6.132, 21.234], [6.668, 10.027, 19.514], [4.578, 9.672, 25.043], [7.243, 0.929, 23.941], [8.358, 2.68, 23.644], [5.83, 6.178, 23.459], [7.243, 7.927, 23.942], [4.27, 2.861, 19.733], [5.873, 0.926, 25.416], [4.156, 0.856, 18.012], [8.689, 4.429, 25.46], [10.95, 9.556, 21.306], [6.919, 2.896, 19.84], [4.469, 4.501, 21.658], [8.355, 9.679, 23.646], [1.824, 7.919, 21.814], [4.578, 2.672, 25.043], [9.835, 2.678, 25.024], [11.127, 7.928, 25.391], [8.687, 0.93, 25.459], [11.084, 6.177, 23.436], [4.577, 6.172, 25.041], [5.83, 9.678, 23.46], [1.818, 6.185, 19.795], [3.253, 0.927, 19.8], [3.43, 7.922, 25.46], [1.8, 2.652, 19.663], [3.43, 4.423, 25.459], [5.874, 7.924, 25.416], [1.998, 0.923, 23.924], [4.24, 9.467, 19.747], [3.08, 7.875, 20.269], [1.998, 4.422, 23.921], [4.476, 0.927, 21.385], [3.43, 0.922, 25.464], [8.332, 4.388, 20.37], [9.835, 6.176, 25.024], [3.11, 4.485, 20.221], [4.279, 6.2, 19.696], [11.129, 4.424, 25.392], [9.896, 7.866, 21.291], [11.126, 0.927, 25.392], [5.874, 4.426, 25.418], [6.93, 7.972, 21.73], [5.831, 2.679, 23.46], [7.032, 0.973, 21.718], [7.568, 1.216, 17.727], [5.68, 9.588, 21.298], [4.463, 7.879, 21.674], [3.113, 2.671, 23.646], [5.94, 0.125, 17.409], [1.998, 7.924, 23.922], [9.834, 9.677, 25.024], [7.939, 1.097, 19.824], [8.357, 6.178, 23.644], [1.762, 4.359, 21.721], [9.465, 2.628, 19.894], [8.688, 7.927, 25.458], [7.243, 4.428, 23.942], [11.083, 9.677, 23.436], [6.971, 4.427, 21.9], [1.506, 0.947, 21.72], [1.732, 9.565, 19.692], [10.994, 6.871, 17.487], [7.108, 10.279, 10.225], [10.756, 0.63, 17.842], [1.43, 4.304, 14.219], [8.218, 0.747, 15.106], [4.484, 2.893, 15.705], [8.315, 7.933, 14.403], [6.815, 8.871, 16.586], [5.459, 8.615, 14.24], [8.302, 3.556, 9.632], [8.37, 8.022, 19.261], [8.588, 4.137, 17.052], [0.699, 9.132, 14.24], [5.734, 6.39, 17.564], [4.689, 4.196, 11.049], [5.568, 0.627, 15.593], [4.905, 1.436, 12.388], [6.957, 5.799, 19.778]]}, "run_times": ["melt and quench of 2 cells with the learned potential PET-MAD, 64 runs (162 atoms): 3,650 to 7,437 s each on 4 vCPUs (AMD EPYC).", "r²SCAN relaxation, 106 runs (162 atoms): 187 to 972 s each on 16 vCPUs (AMD EPYC, Intel Xeon).", "HSE06 single point, 4 runs (162 atoms): 448 to 1,031 s each on 16 vCPUs (AMD EPYC, Intel Xeon).", "r²SCAN relaxation (162 atoms): 435 s on 16 vCPUs (AMD EPYC)."]}